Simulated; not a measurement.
{"material": "Re on 6H-SiC(0001)", "family": "contacts to silicon carbide", "design": {"semiconductor": "6H-SiC", "face": "(0001)", "contact": "Re"}, "name": "Re on 6H-SiC(0001)", "semiconductor": "6H-SiC", "semiconductor_face": "(0001)", "contact": "Re", "contact_structure": "hcp", "contact_space_group": "P6_3/mmc", "spin": "none, so any magnetic order is left out", "terminating_element": null, "segregated_element": null, "method": "Periodic cells of alternating semiconductor and contact, each with two interfaces and its own orientation of the contact, which takes the strain. The learned potential PET-MAD chose each cell's endings and arrangement. Our DFT code then relaxed all but the semiconductor's middle in r²SCAN (PAW, 480 eV). A barrier joins r²SCAN's Fermi level to the bulk's HSE06 band edges through the electrostatic potential in that middle, with spin–orbit coupling in the valence edge. It is the named face's, and the interface energy is the mean of that face's and the opposite one's. The interface energy is against the bulk semiconductor and the strained contact, whose strain energy is the learned potential's, at the chemical potentials given, which are in the middle of any range that is left free, and against the pure element for any added atoms. That with no reservoir has each cell at the potentials that favour it least, of those that the two crystals allow. A relaxation has settled once its forces are under 0.12 eV/Å and the next step promises under 0.03 eV, or once they are under 0.35 eV/Å and two steps have gained under 0.03 eV.", "check_against_measurements": {"summary": "This method failed its comparison with measurements on such contacts. Against 8 published barriers of cleanly laid or reacted contacts on bare 6H-SiC, it was 0.39 eV off (root mean square), and 0.18 eV too high on average. Seven more, on oxygen-covered 3C-SiC, were 0.71 eV too low. Over all 15, the difference between two contacts was 0.51 eV off, which is worse than the 0.41 eV of predicting none, and had the right sign in only 12 of 23 pairs that differ by 0.2 eV or more. Most compounds, and interface energies, are unchecked. The calculated gaps are 0.11 to 0.14 eV under the measured ones in Hara's thesis (Kyoto University). So these values are this method's, and aren't known to be a real contact's.", "properties": {}}, "notes": ["on this polar face the barrier is rough, as the potential's slope in the semiconductor's middle is followed in a straight line to the face", "every interface is clean and at 0 K; the search lets the outer 3 to 4 Å of each crystal mix, which for a reactive metal can take up most or all of the contact, as that may be only 11 Å thick", "the search is short and can miss the lowest arrangement, and the barriers have no image lowering or band bending", "the k-mesh is shifted to leave out the zone's centre, so states at a band's very edge aren't sampled; a negative barrier means that the Fermi level lies in the band, and its size is rough", "VASP supplied the band edges' small steps from the k-mesh to the true extrema, and the spin–orbit shift", "the search could add or remove outer atoms, so the element that meets the contact needn't be the one that usually ends this face"], "electron_barrier_eV": 1.34, "hole_barrier_eV": 1.57, "hse06_band_gap_eV": 2.91, "interface_energy_J_per_m2": 1.88, "interface_energy_with_no_reservoir_J_per_m2": 2.21, "values_are": "means over the cells", "cells_without_a_result": 0, "barrier_standard_error_eV": 0.14, "barrier_standard_error_is": "from the 0.27 eV by which such a contact's cells usually scatter", "chemical_potentials_against_the_elements_eV": {"Si": -0.36, "C": -0.36, "Re": 0.0}, "cells": [{"contact_face": "(10-11)", "contact_strains_percent": [2.7, 0.0], "area_angstrom2": 57.4, "formula": "C65Re56Si70", "electron_barrier_eV": 1.38, "hole_barrier_eV": 1.52, "interface_energy_J_per_m2": 1.7, "rough_electron_barrier_at_the_opposite_face_eV": 0.85, "k_mesh": [6, 4, 1], "largest_force_eV_per_angstrom": 0.123, "relaxation_settled": true, "thickest_mixed_layer_angstrom": 0.0, "contact_atoms": 56, "contact_atoms_over_3.6_angstrom_from_the_semiconductors": 35, "structure_from_the_learned_potential": {"lattice_angstrom": [[0.0, 5.329, 0.0], [-10.768, -2.664, 0.0], [-4.416, -3.375, 39.284]], "species": ["Re", "Re", "Re", "Re", "Re", "Re", "Re", "Re", "Re", "Re", "Re", "Re", "Re", "Re", "Re", "Re", "Si", "Si", "Si", "Si", "Si", "Si", "Si", "C", "C", "C", "C", "C", "C", "C", "Si", "Si", "Si", "Si", "Si", "Si", "Si", "C", "C", "C", "C", "C", "C", "C", "Si", "Si", "Si", "Si", "Si", "Si", "Si", "C", "C", "C", "C", "C", "C", "C", "Si", "Si", "Si", "Si", "Si", "Si", "Si", "C", "C", "C", "C", "C", "C", "C", "Si", "Si", "Si", "Si", "Si", "Si", "Si", "C", "C", "C", "C", "C", "C", "C", "Si", "Si", "Si", "Si", "Si", "Si", "Si", "C", "C", "C", "C", "C", "C", "C", "Si", "Si", "Si", "Si", "Si", "Si", "Si", "C", "C", "C", "C", "C", "C", "C", "Si", "Si", "Si", "Si", "Si", "Si", "Si", "C", "C", "C", "C", "C", "C", "C", "Si", "Si", "Si", "Si", "Si", "Si", "Si", "C", "C", "C", "C", "C", "C", "C", "Si", "Si", "Si", "Si", "Si", "Si", "Si", "C", "C", "Re", "Re", "Re", "Re", "Re", "Re", "Re", "Re", "Re", "Re", "Re", "Re", "Re", "Re", "Re", "Re", "Re", "Re", "Re", "Re", "Re", "Re", "Re", "Re", "Re", "Re", "Re", "Re", "Re", "Re", "Re", "Re", "Re", "Re", "Re", "Re", "Re", "Re", "Re", "Re"], "cartesian_positions_angstrom": [[-4.093, 1.347, -16.284], [-1.396, 1.975, -16.28], [-6.789, 0.704, -16.275], [-9.48, 0.024, -16.265], [-6.074, 3.361, -15.963], [-8.748, 2.738, -15.905], [-3.385, 4.006, -15.904], [-0.694, 4.728, -15.812], [-5.188, -0.14, -14.231], [-10.518, -1.376, -14.12], [-2.522, 0.508, -14.104], [-7.814, -0.716, -14.06], [-7.067, 1.938, -13.955], [-1.719, 3.134, -13.936], [-9.726, 1.274, -13.925], [-4.468, 2.524, -13.909], [-6.123, 3.645, -12.412], [-9.023, -2.125, -12.378], [-3.26, 3.95, -12.331], [-4.333, 0.887, -12.222], [-1.34, 1.176, -12.207], [-8.014, 0.744, -12.159], [-0.171, 3.292, -12.101], [-6.151, 3.572, -10.47], [-9.2, -1.841, -10.437], [-3.1, 3.622, -10.426], [-4.596, 0.912, -10.376], [-1.509, 0.908, -10.355], [-7.726, 0.843, -10.336], [-0.021, 3.527, -10.282], [-6.161, 1.79, -9.816], [-3.064, 1.83, -9.773], [-7.689, -0.935, -9.762], [-4.631, -0.869, -9.758], [-1.562, 4.458, -9.741], [-10.729, -0.927, -9.72], [-9.243, 1.755, -9.708], [-6.158, 1.782, -7.913], [-3.073, 1.795, -7.888], [-7.691, -0.905, -7.881], [-4.626, -0.882, -7.883], [-1.548, 4.448, -7.865], [-10.75, -0.907, -7.851], [-9.234, 1.768, -7.845], [-4.621, 2.669, -7.247], [-6.16, 0.005, -7.247], [-3.086, 0.011, -7.238], [-1.533, 2.666, -7.233], [-7.688, 2.657, -7.23], [-9.221, -0.012, -7.218], [-0.004, 5.319, -7.21], [-9.228, -0.005, -5.339], [-6.157, 0.004, -5.356], [-7.69, 2.662, -5.346], [-3.081, 0.004, -5.351], [-4.618, 2.666, -5.357], [-0.002, -0.004, -5.333], [-1.539, 2.664, -5.348], [-0.001, 1.775, -4.712], [-7.689, -0.89, -4.715], [-9.228, 1.773, -4.712], [-4.618, -0.886, -4.721], [-6.153, 1.777, -4.717], [-1.542, 4.441, -4.714], [-3.08, 1.778, -4.718], [0.0, 1.776, -2.831], [-7.692, -0.888, -2.831], [-9.23, 1.776, -2.831], [-4.615, -0.888, -2.831], [-6.153, 1.776, -2.831], [-1.538, 4.441, -2.831], [-3.077, 1.776, -2.831], [-1.538, 0.888, -2.204], [-9.23, -1.776, -2.204], [0.0, 3.553, -2.204], [-6.153, 3.553, -2.204], [-7.692, 0.888, -2.204], [-3.077, 3.553, -2.204], [-4.615, 0.888, -2.204], [-1.538, 0.888, -0.317], [-9.23, -1.776, -0.317], [0.0, 3.553, -0.317], [-6.153, 3.553, -0.317], [-7.692, 0.888, -0.317], [-3.077, 3.553, -0.317], [-4.615, 0.888, -0.317], [-9.23, 0.0, 0.314], [-6.153, 0.0, 0.314], [-7.692, 2.664, 0.314], [-3.077, 0.0, 0.314], [-4.615, 2.664, 0.314], [0.0, 0.0, 0.314], [-1.538, 2.664, 0.314], [-9.23, 0.0, 2.206], [-6.153, 0.0, 2.206], [-7.692, 2.664, 2.206], [-3.077, 0.0, 2.206], [-4.615, 2.664, 2.206], [0.0, 0.0, 2.206], [-1.538, 2.664, 2.206], [-1.538, 0.888, 2.831], [-9.23, -1.776, 2.831], [0.0, 3.553, 2.831], [-6.153, 3.553, 2.831], [-7.692, 0.888, 2.831], [-3.077, 3.553, 2.831], [-4.615, 0.888, 2.831], [-1.541, 0.891, 4.716], [-9.226, -1.772, 4.716], [-0.003, 3.561, 4.716], [-6.15, 3.55, 4.725], [-7.689, 0.889, 4.718], [-3.081, 3.551, 4.724], [-4.613, 0.884, 4.722], [0.001, 1.783, 5.331], [-7.686, -0.886, 5.349], [-9.227, 1.78, 5.341], [-4.616, -0.888, 5.363], [-6.149, 1.772, 5.352], [-1.547, 4.446, 5.344], [-3.079, 1.773, 5.352], [-10.767, -0.878, 7.208], [-9.224, 1.78, 7.226], [-7.684, -0.886, 7.238], [-6.142, 1.767, 7.242], [-1.556, 4.451, 7.236], [-3.08, 1.771, 7.245], [-4.615, -0.888, 7.269], [-0.005, 0.014, 7.819], [-1.539, 2.664, 7.846], [-9.229, -0.002, 7.854], [-7.672, 2.662, 7.859], [-4.613, 2.657, 7.889], [-6.156, -0.002, 7.898], [-3.088, 0.011, 7.901], [-0.011, 0.018, 9.692], [-1.534, 2.673, 9.719], [-7.667, 2.651, 9.737], [-9.235, 0.01, 9.749], [-4.603, 2.654, 9.773], [-6.162, 0.004, 9.813], [-3.075, 0.02, 9.862], [-9.235, 1.807, 10.287], [-1.511, 4.427, 10.325], [-0.012, 1.805, 10.402], [-7.706, -0.916, 10.413], [-4.637, -0.927, 10.436], [-3.065, 1.838, 10.487], [-6.145, 1.783, 10.514], [-9.469, 2.158, 12.124], [-1.575, 4.213, 12.28], [-3.358, -0.042, 12.598], [-6.031, -0.662, 12.607], [-0.471, 0.652, 12.698], [-8.635, -1.325, 12.763], [-5.3, 1.905, 12.919], [-2.588, 2.482, 12.923], [-10.596, 0.558, 12.956], [-7.89, 1.23, 13.036], [-4.326, 3.807, 14.574], [-6.996, 3.178, 14.66], [-1.639, 4.439, 14.645], [-9.717, 2.518, 14.788], [-3.596, 1.094, 14.996], [-6.258, 0.501, 15.039], [-0.906, 1.769, 15.007], [-8.963, -0.165, 15.066], [-10.762, 1.008, 16.767], [-2.684, 3.044, 16.749], [-5.344, 2.369, 16.77], [-8.021, 1.692, 16.792], [-10.034, -1.664, 17.152], [-1.952, 0.331, 17.086], [-4.636, -0.345, 17.089], [-7.33, -1.004, 17.129], [-1.044, 2.237, 18.848], [-3.712, 1.544, 18.838], [-6.391, 0.888, 18.848], [-9.099, 0.244, 18.854], [-0.322, 4.873, 19.2], [-3.015, 4.213, 19.201], [-5.689, 3.554, 19.214], [-8.377, 2.88, 19.212], [-2.082, 0.782, 20.934], [-4.772, 0.126, 20.969], [-7.454, -0.569, 20.936], [-10.147, -1.246, 20.907], [-1.372, 3.427, 21.277], [-4.053, 2.738, 21.278], [-6.74, 2.066, 21.291], [-9.436, 1.418, 21.286]]}, "structure_relaxed_in_r2scan": {"lattice_angstrom": [[0.0, 5.329, 0.0], [-10.768, -2.664, 0.0], [-4.482, -3.477, 39.339]], "species": ["Re", "Re", "Re", "Re", "Re", "Re", "Re", "Re", "Re", "Re", "Re", "Re", "Re", "Re", "Re", "Re", "Si", "Si", "Si", "Si", "Si", "Si", "Si", "C", "C", "C", "C", "C", "C", "C", "Si", "Si", "Si", "Si", "Si", "Si", "Si", "C", "C", "C", "C", "C", "C", "C", "Si", "Si", "Si", "Si", "Si", "Si", "Si", "C", "C", "C", "C", "C", "C", "C", "Si", "Si", "Si", "Si", "Si", "Si", "Si", "C", "C", "C", "C", "C", "C", "C", "Si", "Si", "Si", "Si", "Si", "Si", "Si", "C", "C", "C", "C", "C", "C", "C", "Si", "Si", "Si", "Si", "Si", "Si", "Si", "C", "C", "C", "C", "C", "C", "C", "Si", "Si", "Si", "Si", "Si", "Si", "Si", "C", "C", "C", "C", "C", "C", "C", "Si", "Si", "Si", "Si", "Si", "Si", "Si", "C", "C", "C", "C", "C", "C", "C", "Si", "Si", "Si", "Si", "Si", "Si", "Si", "C", "C", "C", "C", "C", "C", "C", "Si", "Si", "Si", "Si", "Si", "Si", "Si", "C", "C", "Re", "Re", "Re", "Re", "Re", "Re", "Re", "Re", "Re", "Re", "Re", "Re", "Re", "Re", "Re", "Re", "Re", "Re", "Re", "Re", "Re", "Re", "Re", "Re", "Re", "Re", "Re", "Re", "Re", "Re", "Re", "Re", "Re", "Re", "Re", "Re", "Re", "Re", "Re", "Re"], "cartesian_positions_angstrom": [[-4.104, 1.386, -16.244], [-1.41, 2.022, -16.233], [-6.808, 0.728, -16.221], [-9.486, 0.054, -16.211], [-6.065, 3.358, -15.98], [-8.762, 2.762, -15.899], [-3.381, 4.023, -15.904], [-0.7, 4.748, -15.844], [-5.169, -0.137, -14.208], [-10.532, -1.404, -14.11], [-2.514, 0.526, -14.106], [-7.816, -0.729, -14.062], [-7.076, 1.934, -13.954], [-1.705, 3.16, -13.926], [-9.738, 1.243, -13.938], [-4.448, 2.518, -13.914], [-6.118, 3.655, -12.413], [-9.034, -2.113, -12.377], [-3.26, 3.96, -12.331], [-4.375, 0.914, -12.212], [-1.345, 1.17, -12.21], [-7.996, 0.754, -12.165], [-0.15, 3.258, -12.091], [-6.147, 3.58, -10.466], [-9.199, -1.852, -10.428], [-3.105, 3.634, -10.42], [-4.595, 0.915, -10.367], [-1.507, 0.916, -10.359], [-7.73, 0.839, -10.334], [-0.024, 3.513, -10.275], [-6.164, 1.797, -9.823], [-3.066, 1.836, -9.778], [-7.688, -0.938, -9.768], [-4.634, -0.864, -9.756], [-1.563, 4.459, -9.75], [-10.728, -0.933, -9.716], [-9.241, 1.746, -9.712], [-6.158, 1.783, -7.909], [-3.072, 1.8, -7.886], [-7.69, -0.907, -7.875], [-4.626, -0.877, -7.874], [-1.545, 4.451, -7.864], [-10.749, -0.907, -7.843], [-9.234, 1.766, -7.84], [-4.622, 2.673, -7.251], [-6.162, 0.006, -7.251], [-3.083, 0.013, -7.246], [-1.532, 2.668, -7.239], [-7.688, 2.657, -7.233], [-9.218, -0.013, -7.222], [-0.001, 5.32, -7.213], [-9.226, -0.005, -5.335], [-6.157, 0.006, -5.353], [-7.69, 2.661, -5.342], [-3.079, 0.005, -5.351], [-4.616, 2.667, -5.354], [-0.001, -0.004, -5.331], [-1.538, 2.665, -5.347], [-0.001, 1.776, -4.714], [-7.688, -0.89, -4.716], [-9.228, 1.773, -4.713], [-4.618, -0.884, -4.724], [-6.152, 1.778, -4.718], [-1.541, 4.441, -4.716], [-3.079, 1.778, -4.72], [0.0, 1.776, -2.831], [-7.692, -0.888, -2.831], [-9.23, 1.776, -2.831], [-4.615, -0.888, -2.831], [-6.153, 1.776, -2.831], [-1.538, 4.441, -2.831], [-3.077, 1.776, -2.831], [-1.538, 0.888, -2.204], [-9.23, -1.776, -2.204], [0.0, 3.553, -2.204], [-6.153, 3.553, -2.204], [-7.692, 0.888, -2.204], [-3.077, 3.553, -2.204], [-4.615, 0.888, -2.204], [-1.538, 0.888, -0.317], [-9.23, -1.776, -0.317], [0.0, 3.553, -0.317], [-6.153, 3.553, -0.317], [-7.692, 0.888, -0.317], [-3.077, 3.553, -0.317], [-4.615, 0.888, -0.317], [-9.23, 0.0, 0.314], [-6.153, 0.0, 0.314], [-7.692, 2.664, 0.314], [-3.077, 0.0, 0.314], [-4.615, 2.664, 0.314], [0.0, 0.0, 0.314], [-1.538, 2.664, 0.314], [-9.23, 0.0, 2.206], [-6.153, 0.0, 2.206], [-7.692, 2.664, 2.206], [-3.077, 0.0, 2.206], [-4.615, 2.664, 2.206], [0.0, 0.0, 2.206], [-1.538, 2.664, 2.206], [-1.538, 0.888, 2.831], [-9.23, -1.776, 2.831], [0.0, 3.553, 2.831], [-6.153, 3.553, 2.831], [-7.692, 0.888, 2.831], [-3.077, 3.553, 2.831], [-4.615, 0.888, 2.831], [-1.542, 0.889, 4.713], [-9.23, -1.774, 4.712], [-0.003, 3.556, 4.715], [-6.151, 3.551, 4.72], [-7.691, 0.887, 4.716], [-3.08, 3.551, 4.719], [-4.616, 0.885, 4.717], [-0.002, 1.778, 5.334], [-7.69, -0.89, 5.344], [-9.23, 1.779, 5.341], [-4.616, -0.888, 5.355], [-6.151, 1.773, 5.348], [-1.546, 4.443, 5.343], [-3.08, 1.773, 5.346], [-10.773, -0.881, 7.209], [-9.234, 1.78, 7.224], [-7.687, -0.892, 7.228], [-6.143, 1.771, 7.232], [-1.551, 4.446, 7.23], [-3.08, 1.771, 7.233], [-4.62, -0.886, 7.25], [-0.013, 0.014, 7.834], [-1.542, 2.665, 7.849], [-9.231, -0.006, 7.844], [-7.677, 2.658, 7.859], [-4.609, 2.662, 7.881], [-6.161, -0.001, 7.883], [-3.087, 0.006, 7.886], [-0.018, 0.023, 9.722], [-1.526, 2.676, 9.721], [-7.664, 2.65, 9.734], [-9.226, 0.008, 9.726], [-4.591, 2.665, 9.761], [-6.164, 0.011, 9.796], [-3.076, 0.02, 9.826], [-9.225, 1.794, 10.285], [-1.53, 4.423, 10.361], [0.003, 1.822, 10.41], [-7.714, -0.916, 10.418], [-4.64, -0.912, 10.428], [-3.051, 1.833, 10.498], [-6.12, 1.795, 10.504], [-9.455, 2.038, 12.12], [-1.673, 4.183, 12.325], [-3.452, -0.031, 12.706], [-6.028, -0.734, 12.661], [-0.461, 0.602, 12.729], [-8.59, -1.452, 12.796], [-5.452, 1.996, 12.961], [-2.67, 2.423, 12.98], [-10.654, 0.454, 12.977], [-7.949, 1.101, 13.106], [-4.377, 3.736, 14.715], [-7.087, 3.109, 14.805], [-1.682, 4.359, 14.666], [-9.782, 2.436, 14.836], [-3.655, 0.997, 15.036], [-6.305, 0.345, 15.06], [-0.958, 1.675, 15.021], [-9.047, -0.288, 15.087], [-10.844, 0.937, 16.824], [-2.76, 2.992, 16.829], [-5.42, 2.293, 16.83], [-8.111, 1.601, 16.853], [-10.081, -1.792, 17.167], [-2.0, 0.195, 17.112], [-4.704, -0.435, 17.172], [-7.395, -1.075, 17.203], [-1.121, 2.166, 18.912], [-3.788, 1.487, 18.914], [-6.471, 0.838, 18.934], [-9.185, 0.187, 18.93], [-0.372, 4.768, 19.244], [-3.067, 4.117, 19.253], [-5.735, 3.435, 19.264], [-8.425, 2.749, 19.25], [-2.153, 0.715, 21.028], [-4.847, 0.04, 21.038], [-7.535, -0.642, 21.006], [-10.219, -1.32, 20.985], [-1.406, 3.284, 21.294], [-4.1, 2.602, 21.317], [-6.794, 1.963, 21.344], [-9.491, 1.312, 21.329]]}}, {"contact_face": "(10-10)", "contact_strains_percent": [3.5, -3.4], "area_angstrom2": 24.6, "formula": "C24Re24Si27", "electron_barrier_eV": 0.98, "hole_barrier_eV": 1.93, "interface_energy_J_per_m2": 1.93, "rough_electron_barrier_at_the_opposite_face_eV": 1.06, "k_mesh": [6, 6, 1], "largest_force_eV_per_angstrom": 0.121, "relaxation_settled": true, "thickest_mixed_layer_angstrom": 0.0, "contact_atoms": 24, "contact_atoms_over_3.6_angstrom_from_the_semiconductors": 16, "structure_from_the_learned_potential": {"lattice_angstrom": [[0.0, 5.329, 0.0], [-4.615, -2.664, 0.0], [1.178, 3.29, 36.392]], "species": ["Re", "Re", "Re", "Re", "Re", "Re", "Re", "Re", "Si", "Si", "Si", "C", "C", "C", "Si", "Si", "Si", "C", "C", "C", "Si", "Si", "Si", "C", "C", "C", "Si", "Si", "Si", "C", "C", "C", "Si", "Si", "Si", "C", "C", "C", "Si", "Si", "Si", "C", "C", "C", "Si", "Si", "Si", "C", "C", "C", "Si", "Si", "Si", "C", "C", "C", "Si", "Si", "Si", "Re", "Re", "Re", "Re", "Re", "Re", "Re", "Re", "Re", "Re", "Re", "Re", "Re", "Re", "Re", "Re"], "cartesian_positions_angstrom": [[-3.146, -0.033, -14.597], [-0.842, 1.293, -14.541], [-0.843, 3.955, -13.78], [-3.151, 2.625, -13.782], [-2.104, 0.564, -12.222], [-4.294, -0.701, -12.222], [-4.393, 2.152, -11.376], [-1.872, 3.113, -11.374], [-0.378, 1.558, -9.873], [-2.849, 1.564, -9.673], [-1.606, -0.582, -9.673], [-0.006, 1.773, -7.951], [-3.069, 1.772, -7.821], [-1.538, -0.88, -7.821], [-4.608, -2.655, -7.242], [-1.526, 2.665, -7.242], [-3.094, -0.01, -7.234], [-3.089, -0.007, -5.347], [0.002, 0.008, -5.349], [-1.531, 2.662, -5.349], [-0.002, 1.776, -4.709], [-1.539, 4.441, -4.721], [-3.077, 1.776, -4.722], [0.0, 1.776, -2.831], [-1.538, 4.441, -2.831], [-3.077, 1.776, -2.831], [-1.538, 0.888, -2.204], [-3.077, -1.776, -2.204], [0.0, 3.553, -2.204], [-1.538, 0.888, -0.317], [-3.077, -1.776, -0.317], [0.0, 3.553, -0.317], [-3.077, 0.0, 0.314], [0.0, 0.0, 0.314], [-1.538, 2.664, 0.314], [-3.077, 0.0, 2.206], [0.0, 0.0, 2.206], [-1.538, 2.664, 2.206], [-1.538, 0.888, 2.831], [-3.077, -1.776, 2.831], [0.0, 3.553, 2.831], [-1.54, 0.888, 4.723], [-3.077, -1.772, 4.724], [0.002, 3.553, 4.724], [-0.005, 1.775, 5.344], [-1.534, 4.439, 5.346], [-3.076, 1.783, 5.346], [-3.076, 1.787, 7.244], [-0.011, 1.775, 7.241], [-1.53, 4.439, 7.243], [-3.083, -0.003, 7.828], [-1.536, 2.668, 7.882], [-4.614, 2.671, 7.878], [-3.088, -0.007, 9.688], [-1.523, 2.657, 9.814], [-4.616, -2.645, 9.802], [-1.577, -0.839, 10.34], [-3.063, 1.719, 10.329], [-4.565, -0.864, 10.509], [-4.391, 2.109, 12.318], [-1.87, 3.074, 12.288], [-4.256, -0.722, 13.029], [-2.056, 0.545, 13.086], [-3.151, 2.632, 14.624], [-0.795, 3.874, 14.626], [-0.835, 1.243, 15.393], [-3.128, -0.074, 15.456], [-1.975, 3.235, 17.027], [-4.298, 1.932, 17.028], [-4.29, -0.749, 17.832], [-1.982, 0.582, 17.835], [-3.137, 2.579, 19.416], [-0.834, 3.916, 19.416], [-0.82, 1.234, 20.226], [-3.144, -0.072, 20.227]]}, "structure_relaxed_in_r2scan": {"lattice_angstrom": [[0.0, 5.329, 0.0], [-4.615, -2.664, 0.0], [1.165, 3.309, 36.502]], "species": ["Re", "Re", "Re", "Re", "Re", "Re", "Re", "Re", "Si", "Si", "Si", "C", "C", "C", "Si", "Si", "Si", "C", "C", "C", "Si", "Si", "Si", "C", "C", "C", "Si", "Si", "Si", "C", "C", "C", "Si", "Si", "Si", "C", "C", "C", "Si", "Si", "Si", "C", "C", "C", "Si", "Si", "Si", "C", "C", "C", "Si", "Si", "Si", "C", "C", "C", "Si", "Si", "Si", "Re", "Re", "Re", "Re", "Re", "Re", "Re", "Re", "Re", "Re", "Re", "Re", "Re", "Re", "Re", "Re"], "cartesian_positions_angstrom": [[-3.14, -0.026, -14.643], [-0.806, 1.294, -14.532], [-0.89, 4.008, -13.764], [-3.122, 2.553, -13.758], [-2.124, 0.544, -12.199], [-4.312, -0.712, -12.263], [-4.383, 2.19, -11.385], [-1.832, 3.101, -11.382], [-0.406, 1.542, -9.866], [-2.855, 1.606, -9.676], [-1.577, -0.61, -9.676], [-0.011, 1.771, -7.947], [-3.07, 1.77, -7.82], [-1.541, -0.878, -7.82], [-4.611, -2.655, -7.242], [-1.53, 2.664, -7.242], [-3.095, -0.01, -7.238], [-3.088, -0.006, -5.343], [0.003, 0.009, -5.345], [-1.529, 2.664, -5.345], [-0.001, 1.776, -4.712], [-1.538, 4.442, -4.724], [-3.076, 1.777, -4.725], [0.0, 1.776, -2.831], [-1.538, 4.441, -2.831], [-3.077, 1.776, -2.831], [-1.538, 0.888, -2.204], [-3.077, -1.776, -2.204], [0.0, 3.553, -2.204], [-1.538, 0.888, -0.317], [-3.077, -1.776, -0.317], [0.0, 3.553, -0.317], [-3.077, 0.0, 0.314], [0.0, 0.0, 0.314], [-1.538, 2.664, 0.314], [-3.077, 0.0, 2.206], [0.0, 0.0, 2.206], [-1.538, 2.664, 2.206], [-1.538, 0.888, 2.831], [-3.077, -1.776, 2.831], [0.0, 3.553, 2.831], [-1.539, 0.886, 4.718], [-3.076, -1.777, 4.717], [0.002, 3.551, 4.717], [-0.002, 1.773, 5.341], [-1.535, 4.437, 5.344], [-3.076, 1.778, 5.344], [-3.077, 1.778, 7.232], [-0.002, 1.771, 7.228], [-1.533, 4.433, 7.232], [-3.078, -0.006, 7.845], [-1.533, 2.656, 7.869], [-4.616, 2.666, 7.869], [-3.074, -0.006, 9.711], [-1.514, 2.646, 9.771], [-4.615, -2.641, 9.774], [-1.556, -0.865, 10.358], [-3.06, 1.739, 10.349], [-4.567, -0.865, 10.526], [-4.369, 2.116, 12.398], [-1.871, 3.115, 12.397], [-4.279, -0.718, 13.093], [-2.08, 0.548, 13.167], [-3.148, 2.58, 14.698], [-0.857, 3.948, 14.691], [-0.818, 1.283, 15.494], [-3.124, -0.076, 15.566], [-1.971, 3.24, 17.11], [-4.318, 1.965, 17.105], [-4.294, -0.749, 17.929], [-2.001, 0.614, 17.92], [-3.15, 2.6, 19.521], [-0.827, 3.928, 19.524], [-0.82, 1.225, 20.35], [-3.168, -0.035, 20.339]]}}, {"contact_face": "(0001)", "contact_strains_percent": [-1.6, -1.6], "area_angstrom2": 57.4, "formula": "C56Re54Si62", "electron_barrier_eV": 1.52, "hole_barrier_eV": 1.39, "interface_energy_J_per_m2": 2.07, "rough_electron_barrier_at_the_opposite_face_eV": 1.53, "k_mesh": [4, 4, 1], "largest_force_eV_per_angstrom": 0.039, "relaxation_settled": true, "thickest_mixed_layer_angstrom": 0.0, "contact_atoms": 54, "contact_atoms_over_3.6_angstrom_from_the_semiconductors": 36, "structure_from_the_learned_potential": {"lattice_angstrom": [[-1.538, 7.993, 0.0], [-6.153, -5.329, 0.0], [1.742, 3.73, 35.665]], "species": ["Re", "Re", "Re", "Re", "Re", "Re", "Re", "Re", "Re", "Re", "Re", "Re", "Re", "Re", "Re", "Re", "Re", "Re", "Si", "Si", "Si", "Si", "Si", "Si", "C", "C", "C", "C", "C", "C", "C", "Si", "Si", "Si", "Si", "Si", "Si", "Si", "C", "C", "C", "C", "C", "C", "C", "Si", "Si", "Si", "Si", "Si", "Si", "Si", "C", "C", "C", "C", "C", "C", "C", "Si", "Si", "Si", "Si", "Si", "Si", "Si", "C", "C", "C", "C", "C", "C", "C", "Si", "Si", "Si", "Si", "Si", "Si", "Si", "C", "C", "C", "C", "C", "C", "C", "Si", "Si", "Si", "Si", "Si", "Si", "Si", "C", "C", "C", "C", "C", "C", "C", "Si", "Si", "Si", "Si", "Si", "Si", "Si", "C", "C", "C", "C", "C", "C", "C", "Si", "Si", "Si", "Si", "Si", "Si", "Si", "C", "C", "C", "C", "C", "C", "C", "Si", "Si", "Si", "Si", "Si", "Si", "Si", "Re", "Re", "Re", "Re", "Re", "Re", "Re", "Re", "Re", "Re", "Re", "Re", "Re", "Re", "Re", "Re", "Re", "Re", "Re", "Re", "Re", "Re", "Re", "Re", "Re", "Re", "Re", "Re", "Re", "Re", "Re", "Re", "Re", "Re", "Re", "Re"], "cartesian_positions_angstrom": [[-6.173, 1.204, -13.874], [-3.099, -2.383, -13.872], [-5.132, -4.121, -13.869], [-2.031, 4.741, -13.87], [-5.624, -1.489, -13.873], [-4.103, 2.97, -13.865], [-3.603, 0.292, -13.865], [-1.038, -0.615, -13.868], [-1.534, 2.064, -13.862], [-3.077, 1.773, -11.817], [-5.173, 0.051, -11.706], [-0.535, 0.824, -11.702], [-3.523, 4.451, -11.697], [-5.609, 2.726, -11.687], [-2.635, -0.895, -11.688], [-0.989, 3.49, -11.69], [-1.538, 6.215, -11.414], [-4.616, -2.665, -11.414], [-5.985, 1.451, -9.712], [-1.345, -0.577, -9.712], [-1.9, 4.454, -9.712], [-4.801, 4.146, -9.706], [-4.276, -0.9, -9.707], [-6.317, -3.251, -9.706], [-6.13, 1.728, -7.867], [-1.51, -0.845, -7.867], [-1.591, 4.443, -7.866], [-6.166, -3.505, -7.859], [-4.653, 4.404, -7.86], [-4.566, -0.904, -7.859], [-3.077, 1.775, -7.828], [-4.564, 2.608, -7.239], [-3.056, 0.071, -7.238], [-1.612, 2.646, -7.239], [-7.66, 2.68, -7.25], [-6.155, -0.038, -7.25], [-3.109, 5.347, -7.25], [-4.616, -2.666, -7.219], [-4.616, -2.665, -5.342], [-6.154, -0.012, -5.359], [-3.072, -0.008, -5.337], [-4.625, 2.663, -5.337], [0.009, 0.005, -5.359], [-1.536, 2.672, -5.337], [-3.088, 5.334, -5.36], [-6.158, -3.546, -4.716], [-1.542, 4.438, -4.719], [-4.607, -0.888, -4.715], [-6.15, 1.774, -4.719], [-1.539, -0.885, -4.719], [-3.077, 1.776, -4.724], [-4.62, 4.433, -4.716], [-6.153, -3.553, -2.831], [-1.538, 4.441, -2.831], [-4.615, -0.888, -2.831], [-6.153, 1.776, -2.831], [-1.538, -0.888, -2.831], [-3.077, 1.776, -2.831], [-4.615, 4.441, -2.831], [-1.538, 0.888, -2.204], [-3.077, 3.553, -2.204], [-6.153, -1.776, -2.204], [-1.538, 6.217, -2.204], [-3.077, -1.776, -2.204], [-4.615, 0.888, -2.204], [-6.153, 3.553, -2.204], [-1.538, 0.888, -0.317], [-3.077, 3.553, -0.317], [-6.153, -1.776, -0.317], [-1.538, 6.217, -0.317], [-3.077, -1.776, -0.317], [-4.615, 0.888, -0.317], [-6.153, 3.553, -0.317], [-4.615, -2.664, 0.314], [-6.153, 0.0, 0.314], [-3.077, 0.0, 0.314], [-4.615, 2.664, 0.314], [0.0, 0.0, 0.314], [-1.538, 2.664, 0.314], [-3.077, 5.329, 0.314], [-4.615, -2.664, 2.206], [-6.153, 0.0, 2.206], [-3.077, 0.0, 2.206], [-4.615, 2.664, 2.206], [0.0, 0.0, 2.206], [-1.538, 2.664, 2.206], [-3.077, 5.329, 2.206], [-1.538, 0.888, 2.831], [-3.077, 3.553, 2.831], [-6.153, -1.776, 2.831], [-1.538, 6.217, 2.831], [-3.077, -1.776, 2.831], [-4.615, 0.888, 2.831], [-6.153, 3.553, 2.831], [-1.539, 0.89, 4.715], [-3.075, 3.552, 4.723], [-6.151, -1.773, 4.718], [-1.539, 6.221, 4.719], [-3.08, -1.776, 4.721], [-4.615, 0.889, 4.72], [-6.153, 3.551, 4.716], [-6.152, -3.552, 5.341], [-1.535, 4.445, 5.349], [-4.616, -0.885, 5.357], [-6.152, 1.776, 5.351], [-1.542, -0.884, 5.347], [-3.076, 1.774, 5.352], [-4.617, 4.439, 5.348], [-6.153, -3.55, 7.22], [-1.544, -0.883, 7.23], [-4.62, 4.439, 7.233], [-1.532, 4.447, 7.235], [-6.148, 1.779, 7.24], [-3.075, 1.77, 7.242], [-4.621, -0.883, 7.254], [-3.08, 5.331, 7.851], [-7.692, 2.67, 7.853], [-1.534, 2.666, 7.856], [-4.624, -2.666, 7.869], [-4.606, 2.665, 7.874], [-3.079, -0.007, 7.886], [-6.156, 0.014, 7.891], [-3.085, 5.33, 9.711], [-7.689, 2.669, 9.728], [-1.533, 2.665, 9.732], [-4.636, -2.668, 9.762], [-4.594, 2.671, 9.768], [-3.078, -0.021, 9.806], [-6.167, 0.025, 9.815], [-4.61, 4.451, 10.414], [-1.572, 4.448, 10.417], [-1.514, -0.916, 10.421], [-6.174, -3.569, 10.419], [-3.031, 1.765, 10.425], [-6.148, 1.841, 10.433], [-4.648, -0.905, 10.438], [-5.982, 0.452, 12.717], [-3.35, -0.413, 12.722], [-3.898, 2.293, 12.785], [-5.416, -2.221, 12.787], [-1.326, 1.403, 12.799], [-6.489, 3.124, 12.804], [-2.398, 6.692, 12.83], [-4.406, 4.879, 12.858], [-1.852, 4.064, 12.863], [-4.912, -0.706, 14.921], [-2.889, 1.075, 14.963], [-5.458, 1.932, 14.958], [-0.32, 0.182, 14.975], [-4.415, -3.382, 15.005], [-0.81, 2.835, 14.994], [-2.366, -1.578, 15.029], [-1.322, 5.498, 15.042], [-3.396, 3.719, 15.071], [-5.439, -2.181, 17.268], [-1.341, 1.363, 17.264], [-6.468, 3.129, 17.268], [-3.4, -0.411, 17.263], [-2.366, 6.696, 17.28], [-5.944, 0.47, 17.279], [-4.417, 4.918, 17.279], [-1.848, 4.024, 17.286], [-3.912, 2.243, 17.268], [-4.417, -3.378, 19.496], [-0.305, 0.183, 19.541], [-5.436, 1.955, 19.541], [-2.369, -1.594, 19.536], [-1.336, 5.506, 19.514], [-4.926, -0.722, 19.545], [-3.397, 3.73, 19.538], [-0.822, 2.832, 19.537], [-2.875, 1.064, 19.499]]}, "structure_relaxed_in_r2scan": {"lattice_angstrom": [[-1.538, 7.993, 0.0], [-6.153, -5.329, 0.0], [1.684, 3.778, 35.649]], "species": ["Re", "Re", "Re", "Re", "Re", "Re", "Re", "Re", "Re", "Re", "Re", "Re", "Re", "Re", "Re", "Re", "Re", "Re", "Si", "Si", "Si", "Si", "Si", "Si", "C", "C", "C", "C", "C", "C", "C", "Si", "Si", "Si", "Si", "Si", "Si", "Si", "C", "C", "C", "C", "C", "C", "C", "Si", "Si", "Si", "Si", "Si", "Si", "Si", "C", "C", "C", "C", "C", "C", "C", "Si", "Si", "Si", "Si", "Si", "Si", "Si", "C", "C", "C", "C", "C", "C", "C", "Si", "Si", "Si", "Si", "Si", "Si", "Si", "C", "C", "C", "C", "C", "C", "C", "Si", "Si", "Si", "Si", "Si", "Si", "Si", "C", "C", "C", "C", "C", "C", "C", "Si", "Si", "Si", "Si", "Si", "Si", "Si", "C", "C", "C", "C", "C", "C", "C", "Si", "Si", "Si", "Si", "Si", "Si", "Si", "C", "C", "C", "C", "C", "C", "C", "Si", "Si", "Si", "Si", "Si", "Si", "Si", "Re", "Re", "Re", "Re", "Re", "Re", "Re", "Re", "Re", "Re", "Re", "Re", "Re", "Re", "Re", "Re", "Re", "Re", "Re", "Re", "Re", "Re", "Re", "Re", "Re", "Re", "Re", "Re", "Re", "Re", "Re", "Re", "Re", "Re", "Re", "Re"], "cartesian_positions_angstrom": [[-6.188, 1.172, -13.825], [-3.112, -2.412, -13.822], [-5.138, -4.135, -13.83], [-2.034, 4.73, -13.823], [-5.612, -1.522, -13.82], [-4.096, 2.939, -13.84], [-3.6, 0.273, -13.845], [-1.028, -0.639, -13.815], [-1.552, 2.049, -13.846], [-3.081, 1.764, -11.776], [-5.153, 0.034, -11.696], [-0.543, 0.843, -11.706], [-3.536, 4.424, -11.702], [-5.611, 2.71, -11.711], [-2.625, -0.9, -11.702], [-0.997, 3.492, -11.714], [-1.54, 6.214, -11.416], [-4.615, -2.677, -11.416], [-5.99, 1.447, -9.712], [-1.339, -0.586, -9.709], [-1.905, 4.448, -9.712], [-4.8, 4.122, -9.705], [-4.245, -0.907, -9.705], [-6.336, -3.224, -9.708], [-6.131, 1.73, -7.869], [-1.51, -0.849, -7.867], [-1.587, 4.443, -7.867], [-6.171, -3.498, -7.862], [-4.652, 4.398, -7.86], [-4.559, -0.902, -7.861], [-3.076, 1.774, -7.837], [-4.568, 2.609, -7.234], [-3.052, 0.065, -7.235], [-1.608, 2.651, -7.233], [-7.662, 2.681, -7.25], [-6.153, -0.035, -7.25], [-3.104, 5.343, -7.249], [-4.615, -2.666, -7.224], [-4.615, -2.665, -5.341], [-6.152, -0.013, -5.357], [-3.071, -0.006, -5.334], [-4.621, 2.662, -5.334], [0.011, 0.006, -5.357], [-1.536, 2.671, -5.333], [-3.088, 5.335, -5.356], [-6.155, -3.546, -4.717], [-1.541, 4.438, -4.721], [-4.607, -0.89, -4.717], [-6.149, 1.774, -4.721], [-1.539, -0.884, -4.721], [-3.076, 1.776, -4.719], [-4.62, 4.435, -4.717], [-6.153, -3.553, -2.831], [-1.538, 4.441, -2.831], [-4.615, -0.888, -2.831], [-6.153, 1.776, -2.831], [-1.538, -0.888, -2.831], [-3.077, 1.776, -2.831], [-4.615, 4.441, -2.831], [-1.538, 0.888, -2.204], [-3.077, 3.553, -2.204], [-6.153, -1.776, -2.204], [-1.538, 6.217, -2.204], [-3.077, -1.776, -2.204], [-4.615, 0.888, -2.204], [-6.153, 3.553, -2.204], [-1.538, 0.888, -0.317], [-3.077, 3.553, -0.317], [-6.153, -1.776, -0.317], [-1.538, 6.217, -0.317], [-3.077, -1.776, -0.317], [-4.615, 0.888, -0.317], [-6.153, 3.553, -0.317], [-4.615, -2.664, 0.314], [-6.153, 0.0, 0.314], [-3.077, 0.0, 0.314], [-4.615, 2.664, 0.314], [0.0, 0.0, 0.314], [-1.538, 2.664, 0.314], [-3.077, 5.329, 0.314], [-4.615, -2.664, 2.206], [-6.153, 0.0, 2.206], [-3.077, 0.0, 2.206], [-4.615, 2.664, 2.206], [0.0, 0.0, 2.206], [-1.538, 2.664, 2.206], [-3.077, 5.329, 2.206], [-1.538, 0.888, 2.831], [-3.077, 3.553, 2.831], [-6.153, -1.776, 2.831], [-1.538, 6.217, 2.831], [-3.077, -1.776, 2.831], [-4.615, 0.888, 2.831], [-6.153, 3.553, 2.831], [-1.539, 0.888, 4.715], [-3.076, 3.55, 4.724], [-6.151, -1.777, 4.717], [-1.538, 6.218, 4.721], [-3.078, -1.78, 4.722], [-4.616, 0.884, 4.719], [-6.153, 3.55, 4.716], [-6.152, -3.555, 5.339], [-1.534, 4.441, 5.346], [-4.615, -0.89, 5.351], [-6.149, 1.775, 5.348], [-1.54, -0.886, 5.345], [-3.078, 1.77, 5.347], [-4.618, 4.436, 5.351], [-6.153, -3.556, 7.218], [-1.538, -0.885, 7.231], [-4.622, 4.436, 7.241], [-1.532, 4.441, 7.232], [-6.147, 1.776, 7.242], [-3.077, 1.767, 7.237], [-4.62, -0.89, 7.248], [-3.077, 5.328, 7.854], [-7.685, 2.668, 7.86], [-1.534, 2.656, 7.85], [-4.631, -2.669, 7.874], [-4.604, 2.66, 7.879], [-3.076, -0.011, 7.874], [-6.155, 0.006, 7.88], [-3.083, 5.327, 9.71], [-7.685, 2.669, 9.75], [-1.537, 2.659, 9.723], [-4.644, -2.668, 9.776], [-4.601, 2.666, 9.792], [-3.072, -0.015, 9.793], [-6.164, 0.007, 9.804], [-4.609, 4.465, 10.428], [-1.581, 4.432, 10.419], [-1.516, -0.924, 10.424], [-6.191, -3.564, 10.439], [-3.031, 1.766, 10.421], [-6.15, 1.808, 10.424], [-4.634, -0.898, 10.425], [-6.061, 0.503, 12.7], [-3.398, -0.394, 12.688], [-3.957, 2.308, 12.806], [-5.466, -2.162, 12.874], [-1.365, 1.446, 12.801], [-6.544, 3.174, 12.889], [-2.46, 6.744, 12.866], [-4.464, 4.91, 12.873], [-1.898, 4.1, 12.871], [-4.968, -0.653, 14.926], [-2.956, 1.107, 14.957], [-5.517, 1.971, 14.954], [-0.387, 0.219, 14.972], [-4.468, -3.331, 15.015], [-0.887, 2.871, 14.976], [-2.419, -1.545, 14.985], [-1.377, 5.532, 15.012], [-3.458, 3.764, 15.02], [-5.506, -2.163, 17.294], [-1.394, 1.389, 17.305], [-6.52, 3.154, 17.3], [-3.459, -0.395, 17.308], [-2.422, 6.721, 17.301], [-6.004, 0.498, 17.327], [-4.468, 4.944, 17.325], [-1.915, 4.042, 17.32], [-3.966, 2.268, 17.288], [-4.477, -3.342, 19.454], [-0.366, 0.218, 19.523], [-5.498, 1.99, 19.525], [-2.423, -1.563, 19.51], [-1.397, 5.544, 19.477], [-4.975, -0.69, 19.522], [-3.456, 3.764, 19.515], [-0.869, 2.876, 19.528], [-2.93, 1.102, 19.428]]}}, {"contact_face": "(10-11)", "contact_strains_percent": [2.9, -4.9], "area_angstrom2": 41.0, "formula": "C40Re41Si46", "electron_barrier_eV": 1.46, "hole_barrier_eV": 1.44, "interface_energy_J_per_m2": 1.81, "rough_electron_barrier_at_the_opposite_face_eV": 0.59, "k_mesh": [6, 4, 1], "largest_force_eV_per_angstrom": 0.199, "relaxation_settled": true, "thickest_mixed_layer_angstrom": 0.5, "contact_atoms": 41, "contact_atoms_over_3.6_angstrom_from_the_semiconductors": 25, "structure_from_the_learned_potential": {"lattice_angstrom": [[0.0, 5.329, 0.0], [-7.692, -2.664, 0.0], [-3.448, -2.543, 36.961]], "species": ["Re", "Re", "Re", "Re", "Re", "Re", "Re", "Si", "Re", "Re", "Re", "Re", "Si", "Si", "Si", "Si", "Si", "C", "C", "C", "C", "C", "Si", "Si", "Si", "Si", "Si", "C", "C", "C", "C", "C", "Si", "Si", "Si", "Si", "Si", "C", "C", "C", "C", "C", "Si", "Si", "Si", "Si", "Si", "C", "C", "C", "C", "C", "Si", "Si", "Si", "Si", "Si", "C", "C", "C", "C", "C", "Si", "Si", "Si", "Si", "Si", "C", "C", "C", "C", "C", "Si", "Si", "Si", "Si", "Si", "C", "C", "C", "C", "C", "Si", "Si", "Si", "Si", "Si", "C", "C", "C", "C", "C", "Si", "Si", "Si", "Si", "Si", "Re", "Re", "Re", "Re", "Re", "Re", "Re", "Re", "Re", "Re", "Re", "Re", "Re", "Re", "Re", "Re", "Re", "Re", "Re", "Re", "Re", "Re", "Re", "Re", "Re", "Re", "Re", "Re", "Re", "Re"], "cartesian_positions_angstrom": [[-1.997, 0.622, -13.994], [-7.144, -1.038, -13.757], [-4.554, -0.293, -13.728], [-1.366, 3.433, -13.595], [-3.984, 2.448, -13.48], [-6.479, 1.591, -13.438], [-0.559, 0.188, -11.811], [-2.434, 1.654, -11.792], [-5.662, -1.784, -11.554], [-2.858, 4.089, -11.462], [-7.69, 0.271, -11.357], [-4.837, 0.845, -11.346], [-3.574, 2.24, -9.828], [-6.376, 1.776, -9.787], [-1.252, 4.351, -9.706], [-7.469, -1.32, -9.682], [-4.522, -0.788, -9.653], [-3.104, 1.83, -7.978], [-6.179, 1.766, -7.867], [-1.508, 4.44, -7.853], [-7.669, -0.952, -7.835], [-4.61, -0.862, -7.81], [-1.542, 2.647, -7.282], [-3.058, 0.039, -7.277], [-4.634, 2.671, -7.23], [-6.161, 0.002, -7.215], [-7.683, 2.638, -7.16], [-6.158, 0.001, -5.337], [-3.069, 0.015, -5.375], [-4.618, 2.662, -5.348], [0.002, -0.009, -5.306], [-1.543, 2.656, -5.376], [-0.005, 1.777, -4.709], [-4.611, -0.883, -4.721], [-6.15, 1.772, -4.698], [-1.544, 4.435, -4.717], [-3.074, 1.778, -4.718], [0.0, 1.776, -2.831], [-4.615, -0.888, -2.831], [-6.153, 1.776, -2.831], [-1.538, 4.441, -2.831], [-3.077, 1.776, -2.831], [-1.538, 0.888, -2.204], [-6.153, -1.776, -2.204], [0.0, 3.553, -2.204], [-3.077, 3.553, -2.204], [-4.615, 0.888, -2.204], [-1.538, 0.888, -0.317], [-6.153, -1.776, -0.317], [0.0, 3.553, -0.317], [-3.077, 3.553, -0.317], [-4.615, 0.888, -0.317], [-6.153, 0.0, 0.314], [-3.077, 0.0, 0.314], [-4.615, 2.664, 0.314], [0.0, 0.0, 0.314], [-1.538, 2.664, 0.314], [-6.153, 0.0, 2.206], [-3.077, 0.0, 2.206], [-4.615, 2.664, 2.206], [0.0, 0.0, 2.206], [-1.538, 2.664, 2.206], [-1.538, 0.888, 2.831], [-6.153, -1.776, 2.831], [0.0, 3.553, 2.831], [-3.077, 3.553, 2.831], [-4.615, 0.888, 2.831], [-1.538, 0.885, 4.716], [-6.152, -1.774, 4.716], [-0.003, 3.55, 4.723], [-3.071, 3.554, 4.722], [-4.619, 0.892, 4.718], [-0.001, 1.769, 5.347], [-4.61, -0.884, 5.341], [-6.163, 1.782, 5.346], [-1.534, 4.444, 5.359], [-3.076, 1.772, 5.342], [-4.606, -0.881, 7.224], [-3.073, 1.768, 7.227], [-6.169, 1.788, 7.235], [-0.003, 1.768, 7.239], [-1.533, 4.452, 7.263], [-4.613, 2.661, 7.832], [-6.155, 0.005, 7.834], [-1.54, 2.665, 7.853], [-3.077, 0.001, 7.882], [-7.69, -2.655, 7.918], [-4.598, 2.651, 9.687], [-6.151, 0.006, 9.69], [-1.535, 2.664, 9.724], [-3.079, 0.007, 9.815], [-7.67, 2.673, 9.894], [-4.651, -0.925, 10.324], [-7.681, -0.792, 10.42], [-1.545, 4.389, 10.428], [-3.085, 1.809, 10.431], [-6.071, 1.744, 10.456], [-0.306, 0.211, 12.412], [-3.094, -0.389, 12.407], [-5.552, -1.291, 12.65], [-5.2, 1.432, 12.811], [-2.524, 2.187, 12.813], [-7.622, 0.248, 12.83], [-1.55, 4.235, 14.522], [-4.069, 3.336, 14.62], [-6.697, 2.411, 14.695], [-3.46, 0.695, 14.867], [-0.892, 1.54, 14.862], [-6.023, -0.206, 14.958], [-2.502, 2.661, 16.712], [-5.071, 1.783, 16.75], [-7.673, 0.902, 16.733], [-1.878, 0.046, 17.024], [-4.422, -0.845, 17.066], [-7.003, -1.706, 17.082], [-3.494, 1.153, 18.868], [-6.07, 0.274, 18.856], [-0.95, 2.059, 18.893], [-2.837, 3.865, 19.172], [-5.409, 2.978, 19.193], [-0.293, 4.754, 19.179], [-4.475, -0.36, 20.976], [-7.068, -1.219, 20.981], [-1.888, 0.505, 21.047], [-3.784, 2.318, 21.288], [-6.417, 1.457, 21.286], [-1.281, 3.248, 21.384]]}, "structure_relaxed_in_r2scan": {"lattice_angstrom": [[0.0, 5.329, 0.0], [-7.692, -2.664, 0.0], [-3.581, -2.733, 37.049]], "species": ["Re", "Re", "Re", "Re", "Re", "Re", "Re", "Si", "Re", "Re", "Re", "Re", "Si", "Si", "Si", "Si", "Si", "C", "C", "C", "C", "C", "Si", "Si", "Si", "Si", "Si", "C", "C", "C", "C", "C", "Si", "Si", "Si", "Si", "Si", "C", "C", "C", "C", "C", "Si", "Si", "Si", "Si", "Si", "C", "C", "C", "C", "C", "Si", "Si", "Si", "Si", "Si", "C", "C", "C", "C", "C", "Si", "Si", "Si", "Si", "Si", "C", "C", "C", "C", "C", "Si", "Si", "Si", "Si", "Si", "C", "C", "C", "C", "C", "Si", "Si", "Si", "Si", "Si", "C", "C", "C", "C", "C", "Si", "Si", "Si", "Si", "Si", "Re", "Re", "Re", "Re", "Re", "Re", "Re", "Re", "Re", "Re", "Re", "Re", "Re", "Re", "Re", "Re", "Re", "Re", "Re", "Re", "Re", "Re", "Re", "Re", "Re", "Re", "Re", "Re", "Re", "Re"], "cartesian_positions_angstrom": [[-2.023, 0.638, -14.004], [-7.138, -0.993, -13.734], [-4.529, -0.311, -13.727], [-1.356, 3.49, -13.596], [-4.001, 2.499, -13.463], [-6.497, 1.661, -13.39], [-0.568, 0.194, -11.82], [-2.42, 1.704, -11.812], [-5.661, -1.794, -11.501], [-2.881, 4.112, -11.424], [-7.722, 0.262, -11.341], [-4.854, 0.844, -11.365], [-3.611, 2.245, -9.851], [-6.393, 1.755, -9.791], [-1.263, 4.373, -9.709], [-7.486, -1.315, -9.677], [-4.511, -0.742, -9.65], [-3.113, 1.833, -7.985], [-6.183, 1.768, -7.866], [-1.507, 4.441, -7.85], [-7.67, -0.956, -7.832], [-4.608, -0.864, -7.812], [-1.545, 2.651, -7.292], [-3.061, 0.038, -7.284], [-4.636, 2.67, -7.233], [-6.162, 0.003, -7.222], [-7.684, 2.636, -7.161], [-6.158, 0.0, -5.336], [-3.067, 0.015, -5.372], [-4.618, 2.661, -5.346], [0.003, -0.012, -5.301], [-1.543, 2.654, -5.375], [-0.006, 1.774, -4.713], [-4.61, -0.883, -4.726], [-6.15, 1.771, -4.702], [-1.543, 4.434, -4.721], [-3.074, 1.777, -4.721], [0.0, 1.776, -2.831], [-4.615, -0.888, -2.831], [-6.153, 1.776, -2.831], [-1.538, 4.441, -2.831], [-3.077, 1.776, -2.831], [-1.538, 0.888, -2.204], [-6.153, -1.776, -2.204], [0.0, 3.553, -2.204], [-3.077, 3.553, -2.204], [-4.615, 0.888, -2.204], [-1.538, 0.888, -0.317], [-6.153, -1.776, -0.317], [0.0, 3.553, -0.317], [-3.077, 3.553, -0.317], [-4.615, 0.888, -0.317], [-6.153, 0.0, 0.314], [-3.077, 0.0, 0.314], [-4.615, 2.664, 0.314], [0.0, 0.0, 0.314], [-1.538, 2.664, 0.314], [-6.153, 0.0, 2.206], [-3.077, 0.0, 2.206], [-4.615, 2.664, 2.206], [0.0, 0.0, 2.206], [-1.538, 2.664, 2.206], [-1.538, 0.888, 2.831], [-6.153, -1.776, 2.831], [0.0, 3.553, 2.831], [-3.077, 3.553, 2.831], [-4.615, 0.888, 2.831], [-1.529, 0.892, 4.71], [-6.143, -1.768, 4.71], [0.006, 3.557, 4.717], [-3.063, 3.559, 4.716], [-4.61, 0.898, 4.712], [0.01, 1.776, 5.344], [-4.6, -0.877, 5.34], [-6.151, 1.789, 5.344], [-1.525, 4.453, 5.354], [-3.066, 1.779, 5.341], [-4.593, -0.871, 7.215], [-3.056, 1.781, 7.219], [-6.149, 1.798, 7.225], [0.017, 1.781, 7.224], [-1.515, 4.463, 7.249], [-4.597, 2.675, 7.837], [-6.136, 0.019, 7.838], [-1.517, 2.678, 7.849], [-3.059, 0.011, 7.876], [-7.67, -2.642, 7.909], [-4.574, 2.678, 9.688], [-6.122, 0.036, 9.695], [-1.502, 2.682, 9.709], [-3.053, 0.018, 9.8], [-7.643, 2.695, 9.869], [-4.623, -0.901, 10.35], [-7.65, -0.774, 10.424], [-1.513, 4.407, 10.442], [-3.05, 1.834, 10.422], [-6.043, 1.774, 10.474], [-0.299, 0.272, 12.507], [-3.044, -0.281, 12.485], [-5.468, -1.324, 12.711], [-5.269, 1.418, 12.859], [-2.7, 2.337, 12.828], [-7.652, 0.271, 12.823], [-1.563, 4.244, 14.616], [-4.121, 3.288, 14.762], [-6.74, 2.453, 14.764], [-3.513, 0.605, 14.933], [-0.963, 1.558, 14.834], [-6.084, -0.242, 14.997], [-2.506, 2.59, 16.762], [-5.115, 1.759, 16.844], [-7.703, 0.918, 16.789], [-1.967, 0.007, 17.088], [-4.495, -0.894, 17.136], [-7.1, -1.731, 17.124], [-3.568, 1.099, 18.969], [-6.133, 0.2, 18.91], [-1.021, 1.997, 18.99], [-2.937, 3.796, 19.244], [-5.516, 2.929, 19.269], [-0.387, 4.676, 19.247], [-4.558, -0.46, 21.069], [-7.17, -1.322, 21.046], [-1.989, 0.365, 21.165], [-3.911, 2.222, 21.389], [-6.55, 1.345, 21.324], [-1.423, 3.133, 21.481]]}}], "notes_on_the_results": {"notes": ["the search could add or remove atoms at the chemical potentials given, as if from a reservoir, and the interface energy includes what that gained; had the two crystals been their only source, with pure elements left over, the same cells would give 2.21 J/m², or less if those elements reacted in turn"]}, "run_times": ["structure search with the learned potential PET-MAD, 5 runs (75 to 191 atoms): 376 to 939 s each on 16 vCPUs (AMD EPYC, Intel Xeon).", "r²SCAN relaxation in our DFT code, 4 runs (75 to 191 atoms): 153 to 722 s each on 16 vCPUs (AMD EPYC, Intel Xeon).", "r²SCAN single point in our DFT code (191 atoms): 1,734 s on 16 vCPUs (Intel Xeon).", "r²SCAN single point in our DFT code, 3 runs (75 to 172 atoms): 74 to 187 s each on 16 vCPUs (AMD EPYC, Intel Xeon)."]}